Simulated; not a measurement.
{"material": "amorphous Sn₇₀Ga₁₈W₁₂ oxide", "family": "amorphous oxide semiconductors", "design": {"base": "Sn", "second": "Ga", "second_percent": 18, "third": "W", "third_percent": 12, "fourth": null, "fourth_percent": 0}, "nominal_atomic_percent": {"Ga": 5.94, "O": 67.0, "Sn": 23.1, "W": 3.96}, "method": "One cell of this glass, which learned potentials quenched from the melt and DFT then relaxed. One cell's values scatter about the glass's. Springs kept the hot anions from pairing. So fast a quench leaves more disorder than a real glass has, and the composition may really crystallise or unmix. VASP then calculated the cells in r²SCAN+rVV10 at one k-point, without spin. A cell counts as relaxed if no force is over 0.15 eV/Å. A learned potential proposes how the ions follow a strain or a field, and directions in which it slides are pinned. That can leave one cell's modulus a fifth too high. The moduli are Voigt's averages, an upper bound. Neighbours are counted within 1.32 times the cation's usual distance to its three nearest anions, and their means are over the cations. The mean bond length averages each kind of bond's median. The formation energy is from the elements' crystals and molecules, whose runs had their own cutoff and k-meshes, with no correction. The electrons' responses are plain r²SCAN's. ε∞ is from our DFT code, by perturbation theory on a 3×3×3 mesh, with the cells as VASP had relaxed them. The ions' part of κ is VASP's, with Born charges from a finite field at one k-point. The spectrum is VASP's, of independent electrons on a 3×3×3 mesh, with the empty bands raised by HSE06's shift. Tauc's line is fitted where α is 30,000 to 200,000 per cm, and no gap is given where it ends well below the cells' lowest transitions. The index is at 633 nm, from our DFT code's ε∞, with that spectrum's dispersion.", "check_against_measurements": {"summary": "Against measurements on dense films and bulk glasses of oxides and oxynitrides, this method's mean error, and its root-mean-square error in a change, were: density 1% low and 5% (45 cases); Young's modulus 18% low and 21% (29 cases); index 1% high and 3% (34 cases); dielectric constant κ 3% low and 37% (76 cases); Tauc gap 13% low and 23% (31 cases, and 1 with no value). Over amorphous materials of all sorts, they were 1% high and 2% for 50 bond lengths, and 1% high and 13% for 53 coordination numbers. No formation energy or thermal conductivity was compared. Those cases had ε∞ from VASP's finite field at one k-point, so the index and κ with our DFT code's ε∞ haven't been compared with measurements.", "properties": {"density": {"bar": "met", "least_change_taken_as_resolved": "12%"}, "Young's modulus": {"bar": "missed, with an error in a change of 21% (23% among films), against a bar of 11% and 64% for predicting no change", "least_change_taken_as_resolved": "26%"}, "refractive index": {"bar": "missed, with an error in a change of 4.1% among films, against a bar of 3.5% and 19% for predicting no change", "least_change_taken_as_resolved": "7%"}, "dielectric constant κ": {"bar": "missed, with an error in a change of 37% (45% among films), against a bar of 15% and 90% for predicting no change", "least_change_taken_as_resolved": "57%"}, "mean bond length": {"bar": "missed, with an error in a change of 2.7% among films, against a bar of 2% and 22% for predicting no change", "least_change_taken_as_resolved": "4%"}, "mean coordination number": {"bar": "missed, with an error in a change of 13% (15% among films), against a bar of 10% and 69% for predicting no change", "least_change_taken_as_resolved": "17%"}}}, "atoms_in_the_cell": {"Ga": 6, "O": 67, "Sn": 23, "W": 4}, "density_g_per_cm3": 6.023, "mean_coordination": 5.455, "mean_bond_length_angstrom": 2.013, "formation_energy_ev_per_atom": -1.811, "static_dielectric_constant": 12.16, "refractive_index": 2.009, "tauc_gap_ev": 3.027, "electronic_dielectric_constant": 3.866, "hse06_gap_between_levels_at_gamma_ev": 2.936, "failures": ["It gave no elastic constants. They came out unstable, which this method's noise can cause."], "structure_from_the_learned_potential": {"cubic_cell_side_angstrom": 11.144, "positions_angstrom": {"Ga": [[5.777, 4.444, 4.287], [7.463, 5.437, 6.846], [10.685, 3.46, 0.01], [1.429, 6.349, 7.736], [7.704, 6.588, 3.911], [2.794, 4.6, 4.848]], "O": [[2.147, 1.586, 8.068], [10.528, 2.339, 1.484], [7.183, 0.947, 0.269], [3.352, 3.483, 0.018], [1.443, 0.851, 11.121], [8.362, 1.372, 2.875], [7.556, 8.97, 0.95], [7.746, 6.51, 10.462], [9.135, 6.339, 5.071], [2.488, 5.413, 6.556], [2.462, 6.33, 1.089], [10.042, 8.216, 8.609], [10.731, 9.192, 5.591], [6.606, 5.849, 5.318], [6.317, 10.697, 3.567], [0.609, 6.414, 9.495], [4.466, 4.283, 5.617], [8.321, 0.351, 5.705], [10.971, 4.713, 3.65], [5.836, 0.92, 8.629], [0.425, 0.696, 3.265], [7.141, 3.314, 3.787], [10.174, 1.482, 7.63], [3.306, 9.984, 7.494], [11.065, 7.634, 2.823], [0.062, 6.39, 6.452], [1.311, 9.893, 1.743], [4.307, 3.182, 8.404], [7.924, 8.596, 6.443], [4.254, 4.215, 3.061], [9.665, 4.519, 9.91], [4.652, 7.295, 7.352], [5.53, 2.142, 2.022], [1.071, 0.39, 5.803], [10.131, 2.693, 4.915], [2.537, 6.049, 3.689], [0.23, 10.428, 8.495], [1.538, 8.209, 7.831], [1.055, 3.492, 9.971], [3.18, 0.827, 2.145], [5.16, 5.772, 0.54], [1.621, 3.134, 5.055], [0.008, 3.872, 7.259], [6.265, 5.784, 2.9], [9.87, 1.998, 10.012], [8.606, 6.431, 2.121], [5.642, 9.421, 9.121], [4.57, 8.081, 2.715], [7.599, 8.412, 3.637], [9.972, 9.991, 2.519], [8.819, 6.166, 7.782], [0.211, 5.102, 0.747], [4.96, 10.032, 0.757], [1.799, 3.581, 2.35], [8.366, 10.856, 8.853], [2.11, 9.197, 4.773], [2.98, 5.744, 9.017], [3.959, 0.716, 10.461], [2.35, 9.206, 10.455], [7.739, 3.71, 1.013], [10.158, 10.692, 10.897], [5.619, 9.791, 6.172], [8.571, 3.859, 6.492], [10.389, 7.879, 11.13], [6.127, 4.735, 7.896], [7.559, 2.89, 8.899], [6.367, 2.322, 6.297]], "Sn": [[9.477, 3.285, 8.35], [8.167, 2.117, 4.971], [0.365, 2.674, 3.378], [0.65, 8.642, 9.675], [4.185, 6.221, 2.235], [4.222, 5.184, 7.526], [9.322, 8.292, 1.659], [0.91, 5.925, 2.454], [0.545, 9.503, 3.637], [5.803, 11.011, 10.358], [3.531, 2.709, 1.887], [0.864, 2.078, 6.691], [10.325, 4.779, 5.562], [2.557, 2.079, 9.878], [1.391, 9.767, 6.555], [7.367, 9.902, 5.077], [9.544, 6.552, 9.711], [7.085, 5.683, 0.938], [2.905, 10.599, 0.683], [9.686, 7.772, 6.605], [1.972, 5.183, 10.653], [6.102, 9.23, 2.275], [11.095, 0.314, 1.357]], "W": [[7.25, 2.108, 1.695], [6.022, 2.588, 8.004], [9.946, 0.269, 9.206], [4.808, 9.069, 7.555]]}}, "structure_relaxed_by_dft": {"cubic_cell_side_angstrom": 11.097, "positions_angstrom": {"Ga": [[5.751, 4.421, 4.266], [7.423, 5.421, 6.815], [10.646, 3.44, 0.017], [1.417, 6.311, 7.706], [7.668, 6.562, 3.879], [2.787, 4.569, 4.821]], "O": [[2.105, 1.545, 8.019], [10.446, 2.323, 1.493], [7.175, 0.94, 0.282], [3.365, 3.483, 0.022], [1.46, 0.876, 11.08], [8.346, 1.347, 2.907], [7.514, 8.978, 0.925], [7.685, 6.509, 10.388], [9.087, 6.305, 5.045], [2.462, 5.354, 6.535], [2.441, 6.341, 1.083], [9.973, 8.2, 8.578], [10.666, 9.171, 5.57], [6.555, 5.848, 5.294], [6.274, 10.67, 3.571], [0.593, 6.382, 9.458], [4.456, 4.241, 5.613], [8.328, 0.326, 5.695], [10.919, 4.699, 3.631], [5.795, 0.876, 8.562], [0.48, 0.689, 3.247], [7.15, 3.317, 3.769], [10.084, 1.474, 7.591], [3.296, 9.944, 7.481], [10.997, 7.636, 2.842], [0.072, 6.38, 6.398], [1.318, 9.831, 1.721], [4.256, 3.147, 8.396], [7.856, 8.519, 6.422], [4.212, 4.194, 3.065], [9.602, 4.502, 9.888], [4.627, 7.25, 7.278], [5.53, 2.168, 2.01], [1.06, 0.381, 5.753], [10.111, 2.659, 4.908], [2.512, 6.033, 3.675], [0.222, 10.394, 8.451], [1.528, 8.172, 7.802], [1.066, 3.479, 9.923], [3.221, 0.786, 2.16], [5.117, 5.763, 0.521], [1.618, 3.105, 5.021], [0.009, 3.867, 7.239], [6.228, 5.764, 2.871], [9.846, 1.981, 9.976], [8.567, 6.412, 2.086], [5.647, 9.328, 9.091], [4.554, 8.051, 2.727], [7.616, 8.397, 3.598], [9.917, 9.996, 2.518], [8.813, 6.104, 7.754], [0.197, 5.094, 0.748], [4.942, 9.966, 0.731], [1.785, 3.538, 2.297], [8.264, 10.8, 8.866], [2.11, 9.135, 4.76], [2.986, 5.742, 8.998], [3.986, 0.72, 10.413], [2.347, 9.177, 10.384], [7.729, 3.709, 0.999], [10.102, 10.643, 10.86], [5.606, 9.778, 6.15], [8.529, 3.837, 6.446], [10.341, 7.855, 0.007], [6.1, 4.691, 7.874], [7.517, 2.843, 8.855], [6.331, 2.28, 6.248]], "Sn": [[9.427, 3.288, 8.322], [8.147, 2.098, 4.969], [0.363, 2.663, 3.357], [0.641, 8.608, 9.635], [4.154, 6.202, 2.227], [4.198, 5.156, 7.504], [9.263, 8.294, 1.671], [0.879, 5.944, 2.444], [0.548, 9.507, 3.633], [5.836, 10.933, 10.303], [3.524, 2.673, 1.875], [0.828, 2.061, 6.65], [10.285, 4.765, 5.542], [2.597, 2.084, 9.799], [1.391, 9.731, 6.538], [7.346, 9.855, 5.059], [9.5, 6.532, 9.684], [7.044, 5.662, 0.911], [2.908, 10.56, 0.663], [9.644, 7.743, 6.575], [1.971, 5.163, 10.62], [6.062, 9.217, 2.266], [11.064, 0.316, 1.344]], "W": [[7.257, 2.107, 1.707], [5.979, 2.556, 7.958], [9.873, 0.255, 9.164], [4.797, 9.021, 7.523]]}}, "run_times": ["r²SCAN response to a field in our DFT code, 4 runs (100 atoms): 31 to 38 s each on one H100."]}